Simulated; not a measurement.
{"what": "Modifying a surface, as before an etch: O replaced by 2 Cl, on bare monoclinic WO₃(001)", "coverage": "6 exchanges in the cell, which is 5.5 per nm², or 3 for each (1×1) cell of the unreconstructed face", "series": "The coverage changes, through 1, 2, 3, 4 and 6 in the cell.", "method": "Plane-wave PAW DFT in our DFT code, with a smooth cutoff centred on 570 eV, a Γ-centred 2×2 mesh, a dipole correction, and Gaussian smearing of 0.02 eV, extrapolated to zero. Slabs and gases were relaxed in r²SCAN+rVV10. RPBE, rev-vdW-DF2 and HSE06 are single points on the r²SCAN+rVV10 structures and lattice, and of those only rev-vdW-DF2 has dispersion. The cell keeps the untreated lattice, so a modified layer can be strained. Energies have no zero-point, thermal or spin–orbit terms, and none is a barrier. Each slab's energy had a search for lower electronic states, spin-polarised ones included (a lighter one in HSE06). Each gas is the lowest of a few shapes, in each functional's own lowest spin, which needn't be the measured ground state.", "starting_surface": "W₃₂O₉₆, over 108.5 Å². The slab was cut from the bulk crystal, with 4 layers of octahedra, of which the lowest 2 are held. Half of the outer W keep their upright O. Its back is bare and relaxed. The crystal's relaxed lattice is up to 2.5% from the measured one (Acta Cryst. B 25, 1420), and the slab's W planes lie 3 to 4% further apart than in that relaxed crystal.", "search": "Basin hopping with short anneals, on the learned potentials PET-MAD-XS and PET-MAD-S (1.6), which have no spin, tried 11,923 structures, with the added atoms on the surface, in its bonds and beneath it. From the lowest, 400 more were tried on another learned potential. In at least one round the lowest there didn't count, as part of its layer had come off or stood too high. The lowest structures with other added elements were also tried here, first on a learned potential. The surface's own atoms could move, but none was added or lost beyond the exchange, which fixes only the net composition. A structure didn't count if a molecule had come off, if two like added atoms had bonded, if one lay among the held atoms, or if it stood over 6 Å above the starting top. DFT calculated 20 of them and relaxed 15, with PET-MAD-S choosing the optimiser's steps. The lowest in this cell needn't be the real surface's form, nor one that it can reach.", "known_errors": "This surface's values haven't been checked against measurements. On elemental metals, r²SCAN+rVV10 overbound 14 measured adatoms by a mean 12% of their bonds (0.41 eV), and RPBE erred by 5%. Against nine measured enthalpies of reactions among main-group gases, the bare electronic energies were off by a mean 2% (0.16 eV) in r²SCAN+rVV10, 8% in RPBE, 5% in rev-vdW-DF2 and 2% in HSE06. Against four of tungsten's fluorides, which also lack spin–orbit coupling, r²SCAN+rVV10 overbound by a mean 7% (0.9 eV). Removal energies haven't been checked against measurements, and aren't etch rates. They can jump by several eV between coverages, with how well the hole heals. Of about 1,600 whose remaining atoms another calculation also reached, a fifth were over 10% lower with the rest in its lowest known form. RPBE's removal energies can be far below the others'. In one test each on Si, TiN and HfO₂, relaxing the slabs in RPBE at its own volume raised them by 1, 5 and 19% (up to 0.65 eV), which closed under a fifth of that difference. A second search, twice as hard and from another seed, ended over 0.05 eV a cell above or below the first in 3 of 78 plain overlayers, and in 33 of 76 rebuilt layers. Those 33 differed by a median 3% of the mean reaction energy (0.04 eV), and four by over 10%. On the same structures and one k-point, VASP differed from our DFT code by a mean 0.7% in both 173 reaction energies (0.01 eV) and 100 removal energies (0.03 eV). Lower structures can still have been missed. A rebuilt layer's shift of levels depends on the structure that its search ended in, which all the methods share. In 76 such layers a second search moved it by a mean 22% (0.24 eV) in r²SCAN+rVV10, and by up to 2 eV, with a change of sign. It moved 78 plain overlayers' shifts by a mean 4%, and seven of those by 0.05 to 0.5 eV.", "lowest_structure_in_r²SCAN+rVV10": "Back bonds broken in the cell, besides those of the atoms that were exchanged: 3. Added atoms that lie beneath a neighbour: 1. Atoms other than H, N, O, S and halogens that lie over 1.2 Å from the starting places that they best match: 1 W (up to 6.0 Å; 1 lifted by over 1.5 Å, and at most 3.1). DFT also reached a lower structure, which doesn't count, as WCl₄O had come off it. The lowest that doesn't count lies 0.33 eV a cell below this one (39% of the first reaction's size).", "reaction_energies_eV (negative is downhill)": [{"reaction": "O(surface) + 2 HCl(g) → 2 Cl(surface) + H₂O(g)", "mean_from_the_starting_surface": {"r²SCAN+rVV10": -0.14, "RPBE": 0.59, "rev-vdW-DF2": -0.07, "HSE06": 0.24}, "methods_on_its_sign": "they disagree, though the two with dispersion agree", "mean_from_4_to_6_in_the_cell": {"r²SCAN+rVV10": 1.06, "RPBE": 1.12, "rev-vdW-DF2": 1.0, "HSE06": 1.15}}, {"reaction": "O(surface) + Cl₂(g) → 2 Cl(surface) + 1/2 O₂(g)", "mean_from_the_starting_surface": {"r²SCAN+rVV10": 0.42, "RPBE": 1.14, "rev-vdW-DF2": 0.63, "HSE06": 0.9}, "methods_on_its_sign": "they agree"}], "taking_off_an_atom": {"about": "The energy to take one atom of the surface into the gas, alone or with ligands from within 5 Å. PET-MAD-S ranked up to 12 unlike atoms that have enough within that reach, mostly with only their own and the nearest others, and DFT relaxed what the easiest of those left behind. That had no further search, so each value is an upper bound on its reaction's energy in this cell. A lone atom was taken from a modified site. Bonds and moves are net changes, since a like atom can drop into the hole. Only these products were tried.", "from_this_surface": [{"leaves_as": "WO₂Cl₂(g)", "its_unpaired_electrons_in_r²SCAN+rVV10": 0, "energy_eV": {"r²SCAN+rVV10": 2.99, "RPBE": -0.85, "rev-vdW-DF2": 2.38, "HSE06": 1.08}, "methods_on_the_sign": "they disagree, though the two with dispersion agree", "bonds_cut": {"W–O": 4}, "its_ligands": "It had 4 of its 4 ligands already.", "atoms_tried": 7, "largest_move_of_the_rest_Å": 0.85}]}, "the_modified_layer": {"about": "All in r²SCAN+rVV10, as means over each group. For the surface's own atoms, two numbers are the values before and after the modification. Bonds are judged by distance. A back bond joins two of the starting surface's atoms, other than H and terminal groups, and counts as broken once it's 25% longer or another atom has gone into it. ICOHP (more negative for a stronger covalent bond, and not a bond energy) and the bond order ICOBI come from our DFT code's own, still provisional projection, and compare only between bonds of the same elements. Bader's charges are left out where their basins are in doubt. Löwdin's depend on the projection, and show only trends.", "added_atoms": [{"atoms": "11 Cl, bonded to 1 W", "height_over_those_Å": 1.39, "Bader_charge_e": -0.46, "Löwdin_charge_e": -0.21, "Cl–W": {"length_Å": 2.29, "range_Å": [2.22, 2.39], "ICOHP_eV": -5.15, "ICOBI": 0.89}}, {"atoms": "1 Cl, bonded to 2 W, with at least one of those over 0.6 Å above it", "height_over_those_Å": 0.47, "Bader_charge_e": -0.53, "Löwdin_charge_e": -0.24, "Cl–W": {"length_Å": 2.549, "range_Å": [2.38, 2.72], "ICOHP_eV": -2.91, "ICOBI": 0.45}}], "lowest_and_highest_added_atom_over_the_starting_top_Å": [-2.18, 3.32], "mean_distance_to_the_nearest_like_added_atom_Å": {"Cl": 3.18}, "the_surface's_atoms": [{"atoms": "6 W, bonded to 1 Cl of the added atoms", "rise_Å": -0.24, "Bader_charge_e": [3.12, 3.03], "change_of_Löwdin_charge_e": -0.14, "back_bonds_an_atom": {"before": 5.0, "kept": 4.7, "broken": 0.2, "lost_in_the_exchange": 0.2}, "kept_back_bonds": {"to": "O", "length_Å": [1.934, 1.904], "ICOHP_eV": [-6.56, -7.14], "ICOBI": [0.83, 0.934]}}, {"atoms": "1 W, bonded to 2 Cl of the added atoms", "rise_Å": 0.05, "Bader_charge_e": [3.13, 2.99], "change_of_Löwdin_charge_e": -0.26, "back_bonds_an_atom": {"before": 5.0, "kept": 4.0, "lost_in_the_exchange": 1.0}, "kept_back_bonds": {"to": "O", "length_Å": [1.854, 1.884], "ICOHP_eV": [-7.74, -7.1], "ICOBI": [1.017, 0.918]}}, {"atoms": "1 lifted W, bonded to 5 Cl of the added atoms", "rise_Å": 3.14, "Bader_charge_e": [3.12, 2.62], "change_of_Löwdin_charge_e": -0.53, "back_bonds_an_atom": {"before": 5.0, "kept": 1.0, "broken": 2.0, "lost_in_the_exchange": 2.0}, "kept_back_bonds": {"to": "O", "length_Å": [1.873, 1.751], "ICOHP_eV": [-7.22, -9.91], "ICOBI": [0.92, 1.539]}}], "broken_back_bonds_in_the_cell": 3}, "levels_eV": {"about": "The edges are the highest filled and lowest empty levels on the mesh, from the vacuum over the top face. The whole slab's are often states of its untreated back, so the upper half's take only levels with a third or more of their weight above about the starting slab's middle, and can jump by 1 eV or more as a level crosses that share. They are a thin slab's, which may be surface states, and aren't the bulk's ionisation energy or electron affinity.", "edges": {"r²SCAN+rVV10": {"before": {"whole_slab": [-8.25, -6.91], "upper_half": [-8.25, -6.83]}, "after": {"whole_slab": [-7.7, -7.09], "upper_half": [-7.7, -6.44]}}, "HSE06": {"before": {"whole_slab": [-9.0, -6.79], "upper_half": [-9.0, -6.71]}, "after": {"whole_slab": [-8.31, -6.97], "upper_half": [-8.31, -6.28]}}}, "rise_of_the_vacuum_level_over_the_held_atoms'_potential": {"r²SCAN+rVV10": 0.17, "RPBE": 0.22, "rev-vdW-DF2": 0.1, "HSE06": 0.17}}, "other_structures": {"others_that_r²SCAN+rVV10_relaxed_to_within_0.01_to_0.2_eV_a_cell": 4, "some_with_other_sites_or_bonds (which needn't be the next lowest)": [{"r²SCAN+rVV10_energy_above_this_one_eV_a_cell": 1.36, "added_atoms": "12 Cl bonded to 1 W. Broken bonds of the surface's own: 0."}]}, "structure": {"about": "Relaxed in r²SCAN+rVV10, in Cartesian Å, and without its 92 deepest atoms.", "cell": [[10.416, 0.0, 0.0], [-0.042, 10.416, 0.0], [0.0, 0.0, 35.0]], "added": ["Cl 0.93 8.31 21.16", "Cl 9.08 5.86 20.42", "Cl 2.03 5.81 19.72", "Cl 9.40 8.93 18.88", "Cl 2.06 8.50 18.00", "Cl 1.51 3.25 17.99", "Cl 6.41 8.65 17.89", "Cl 4.35 0.78 17.87", "Cl 9.09 1.67 17.54", "Cl 4.90 5.46 17.39", "Cl 7.98 5.04 16.67", "Cl 6.14 2.26 15.66"], "others": ["W 0.18 7.05 19.32", "O 10.29 6.40 17.72", "O 0.07 9.84 15.98", "O 8.56 7.74 15.92", "W 1.92 3.53 15.80", "O 2.70 10.33 15.79", "O 2.75 5.12 15.77", "O 3.35 2.51 15.77", "W 7.12 8.78 15.75", "W 1.52 8.95 15.72", "O 7.93 10.36 15.69", "O 0.24 4.59 15.54", "W 9.66 6.07 15.53", "W 4.43 0.81 15.48", "O 0.70 7.25 15.46", "O 3.31 7.76 15.40", "O 0.76 2.00 15.38", "O 5.41 9.76 15.37", "W 4.33 6.35 15.34", "O 5.94 7.19 15.29", "W 9.46 1.36 15.24", "O 8.73 2.78 14.72", "O 9.18 6.11 13.85", "O 1.57 9.13 13.80", "O 6.73 4.25 13.77", "O 2.02 3.58 13.77", "O 7.28 8.75 13.76", "O 4.05 0.96 13.74", "O 4.27 5.70 13.69", "O 9.50 0.50 13.61"]}, "run_times": ["r²SCAN+rVV10 relaxation of the starting surface in our DFT code, with other functionals' single points (128 atoms): 674 s on 16 vCPUs (AMD EPYC).", "r²SCAN+rVV10 relaxations of a gas in our DFT code, with other functionals' single points, 5 runs (2 to 5 atoms): 93 to 800 s each on 8 vCPUs (AMD EPYC, Intel Xeon).", "relaxations with the treatment undone, on the learned potential PET-MAD-S (1.6): 135 s on 16 vCPUs (AMD EPYC 9755).", "HSE06 single points in our DFT code, from r²SCAN+rVV10's states, 2 runs (128 to 129 atoms): 51 to 92 s each on one H100.", "basin hopping on the learned potentials PET-MAD-XS and PET-MAD-S (1.6), 2 runs (134 atoms): 2,866 to 2,973 s each on 16 vCPUs (AMD EPYC).", "random changes to structures, with no calculation, 2 runs: 9 to 10 s each on 4 vCPUs (Intel Xeon).", "relaxations with a learned potential, and not DFT, 4 runs (134 atoms): 2 to 27 s each on one shared H100.", "r²SCAN+rVV10 relaxations of a coverage's candidates in our DFT code, with other functionals' single points (134 atoms): 6,475 s on 16 vCPUs (AMD EPYC).", "r²SCAN+rVV10 relaxations of the surfaces that products leave behind, in our DFT code, with other functionals' single points (129 atoms): 2,269 s on 16 vCPUs (AMD EPYC)."]}